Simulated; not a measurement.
{"formula": "La2Ag2Ti3O10", "space_group": "I4/mmm", "property": "band gap under pressure", "method": {"name": "r²SCAN, from cells of slightly less and more volume with the shape and atoms relaxed, at 0 K", "program": "dft", "known_error": "In our tests of r²SCAN on nine mostly stiff crystals without moments, the gap's dE/d ln V was on average 1.0 eV from the measured one and its dE/dP 7 meV per GPa, though a soft crystal's error per GPa can be many times that."}, "notes": ["The remaining notes are on the crystal's structure and ground state.", "r²SCAN puts Cu's and Ag's filled d levels too high, so such a compound's gap is typically 0.8 to 1.5 eV too narrow, and can close."], "caution": "Some of these results are doubtful; see the notes after them.", "structure": {"cell": {"a": 3.837, "c": 28.823}, "sites": [["Ag", "4e", 0, 0, 0.2869], ["La", "4e", 0, 0, 0.4253], ["Ti", "2a", 0, 0, 0], ["Ti", "4e", 0, 0, 0.1474], ["O", "4c", 0, 0.5, 0], ["O", "4e", 0, 0, 0.067], ["O", "4e", 0, 0, 0.2081], ["O", "8g", 0, 0.5, 0.1322]], "relaxed_in": "r²SCAN", "starting_structure": "a measured one from the Crystallography Open Database"}, "values": {"gap_slope_with_pressure_meV_per_GPa": -67.7, "gap_slope_with_log_volume_eV": 9.12, "least_direct_gap_slope_with_log_volume_eV": 4.0, "hydrostatic_bulk_modulus_GPa": 135}, "ground_state": {"method": "r²SCAN", "program": "dft", "energy_above_hull_meV_per_atom": 38, "band_gap_eV": 2.17, "magnetic_order": "none"}, "notes_on_the_results": {"notes": ["With 2% less and more volume (steps of 0.02 in ln V), and the shape and atoms relaxed, the pressure changes by +2.84 and −2.55 GPa, which is a bulk modulus of 135 GPa. Each 1% of volume changes a by 0.19% and c by 0.62%.", "The r²SCAN gap changes by −183 meV when squeezed and by +182 meV when stretched, so dE/d ln V is 9.12 eV and dE/dP is −67.7 meV per GPa.", "The least direct gap changes by −80 meV when squeezed and by +80 meV when stretched, so its dE/d ln V is 4.00 eV and its dE/dP is −29.7 meV per GPa.", "In this method a strain lowers the structure's energy, so it is mechanically unstable, and these results are for it with its symmetry kept."]}, "run_times": {"this_property": ["r²SCAN relaxation in a fixed cell, 5 runs (17 atoms, 200 k-points): from 10 s (2 steps) to 17 s (4 steps) on 16 vCPUs (AMD EPYC), summing to 69 s.", "r²SCAN single point with band energies, 3 runs (17 atoms, 49 k-points): from 10 s (bands at 34 k-points) to 11 s (bands at 35 k-points) on 4 vCPUs (AMD EPYC), summing to 31 s.", "Together these used 20 vCPU-minutes."]}}